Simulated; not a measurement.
{"material": "amorphous Sc₀.₈Ta₀.₂O₁.₂₄N₀.₃₁ on Si₃Ge", "family": "amorphous insulators on silicon, germanium and other cubic channels", "design": {"channel": "Si3Ge", "host": "Sc", "guest": "Ta", "share": 0.2, "nitrogen": 0.2}, "what": "one periodic stack of amorphous Sc₀.₈Ta₀.₂O₁.₂₄N₀.₃₁ and Si₃Ge(001), with two interfaces", "formula": "Sc40Ta10Ge24N18O74Si64", "method": "A stack is periodic, with two abrupt interfaces on Si₃Ge(001), and has no native oxide, interlayer, hydrogen or fixed charge. The insulator has just enough extra anions to take the electrons of the faces' cut bonds. The channel is an unstrained, ordered cell of eight atoms, and not a random alloy. The insulator was melted and quenched between the faces by the learned potential PET-MAD, with every mass set to 25 u, under restraints that keep the channel whole, its back bonds free of anions, the anions apart and the film unpolarised. Then r²SCAN relaxed it for up to about eight steps at one k-point, with the channel's inner planes held, and lined up the two sides by the potentials at their atoms. The insulator's edges are medians over 6 cells of the glass alone, which PET-MAD quenched and r²SCAN relaxed. They are from PBE0 with 1/ε∞ of exact exchange, in one snapshot of PET-MAD's zero-point and 300 K vibrations. The channel's edges are HSE06's at r²SCAN's lattice, with the valence edge raised as spin–orbit coupling raises r²SCAN's. The code is our DFT code, but for the channel's lattice and spin–orbit shift and the glass's ε∞, which are VASP's.", "check_against_measurements": {"summary": "This method failed its check, against internal photoemission from one group on 12 channels and photoemission from seven groups on silicon. Between channels, a change in the insulator's conduction edge over the channel's valence edge was 0.68 eV off (root mean square), where 0.5 was allowed and predicting no change gives 0.70. A change of insulator was 0.69 eV off for electrons, against 0.64, and 0.87 for holes, against 0.92. Without silica, both were about twice as far off as predicting no change. Against internal photoemission, the conduction edges of insulators other than silica lay 0.5 eV too low on silicon, on average, and 0.5 eV too high on germanium. Barriers for holes were 0.7 eV too high on average, and Al₂O₃'s and HfO₂'s on silicon 0.9 to 2.3 eV too high. Nine of the alloy channels weren't compared, SiGe among them. The channel's gap, which the barrier for electrons subtracts, is unchecked, as are the density, the permittivity and the bonds.", "properties": {}}, "caveats": ["The potential feels no long-range field, and it sets where the ions near the interface end up, and so the interface's dipole. Melting eight pairs again in r²SCAN moved their mean barriers by up to 0.7 eV, and the standard errors leave that out.", "A stack has a gap if r²SCAN gives it over 0.3 eV at its one k-point. The others are averaged in, and the mean is unsound if they are the majority.", "By our own rule, a cell is partly crystallised if its cations' strongest Bragg peak is over half a perfect crystal's. Glassy ones have 0.15 to 0.4 of it, and some lie between.", "The hybrid's gaps of these glasses can miss those of real films by about 2 eV either way. Silica's is 9.9 eV against a measured 8.9 (Afanas'ev and Stesmans, 2000)."], "against_photoemission": "This very pair wasn't compared. In the check's Sc₂O₃ on Si, the insulator's conduction edge over the channel's valence edge is 0.33 eV below one group's measured value, and the barrier for holes is 0.51 eV above what follows from that group's gap of the insulator. Nitrogen moves the valence edge, and this design may miss by another amount.", "this_stack": {"electron_barrier_ev": 1.908, "hole_barrier_ev": 1.801, "r2scan_gap_at_one_k_point_ev": 0.096}, "mean_of_all_stacks": {"electron_barrier_ev": 1.305, "hole_barrier_ev": 2.404, "percent_with_a_gap": 70.0}, "partly_crystallised": false, "strongest_bragg_peak_of_the_cations": 0.391, "mean_atom_of_the_channel_faces": {"bonds_to_insulator_anions": 1.875, "bonds_to_insulator_cations": 0.0, "bonds_along_the_face": 0.125, "share_with_under_four_bonds": 0.062}, "largest_force_left_ev_angstrom": 0.147, "quench_ps": 13.8, "structure_from_learned_potential": {"lattice_angstrom": [[10.99, 0.0, 0.0], [0.0, 10.99, 0.0], [0.0, 0.0, 32.401]], "sites_fractional": [["Si", 0.0362, 0.0242, 0.4285], ["Si", 0.244, 0.2369, 0.4174], ["Si", 0.9778, 0.4773, 0.4305], ["Si", 0.2856, 0.779, 0.4252], ["Si", 0.4183, 0.965, 0.4288], ["Si", 0.7776, 0.2745, 0.4274], ["Si", 0.5327, 0.537, 0.422], ["Si", 0.7416, 0.7382, 0.4286], ["Ge", 0.1195, 0.3808, 0.3828], ["Si", 0.3762, 0.119, 0.3778], ["Ge", 0.1275, 0.873, 0.384], ["Si", 0.3854, 0.6382, 0.3812], ["Ge", 0.6315, 0.3767, 0.3835], ["Si", 0.885, 0.1297, 0.3859], ["Ge", 0.6147, 0.8835, 0.391], ["Si", 0.8795, 0.6264, 0.3852], ["Si", 0.0005, 0.2502, 0.3396], ["Ge", 0.247, 0.9973, 0.3371], ["Si", 0.0002, 0.7487, 0.341], ["Ge", 0.2543, 0.5056, 0.3408], ["Si", 0.504, 0.2511, 0.34], ["Ge", 0.7502, 0.003, 0.3439], ["Si", 0.5074, 0.7596, 0.3395], ["Ge", 0.7554, 0.5041, 0.3396], ["Si", 0.1236, 0.1264, 0.2968], ["Si", 0.3764, 0.3736, 0.2968], ["Si", 0.1236, 0.6264, 0.2968], ["Si", 0.3764, 0.8736, 0.2968], ["Si", 0.6236, 0.1264, 0.2968], ["Si", 0.8764, 0.3736, 0.2968], ["Si", 0.6236, 0.6264, 0.2968], ["Si", 0.8764, 0.8736, 0.2968], ["Si", 0.9986, 0.0014, 0.2553], ["Si", 0.2514, 0.2486, 0.2553], ["Si", 0.9986, 0.5014, 0.2553], ["Si", 0.2514, 0.7486, 0.2553], ["Si", 0.4986, 0.0014, 0.2553], ["Si", 0.7514, 0.2486, 0.2553], ["Si", 0.4986, 0.5014, 0.2553], ["Si", 0.7514, 0.7486, 0.2553], ["Ge", 0.1236, 0.3736, 0.2129], ["Si", 0.3764, 0.1264, 0.2129], ["Ge", 0.1236, 0.8736, 0.2129], ["Si", 0.3764, 0.6264, 0.2129], ["Ge", 0.6236, 0.3736, 0.2129], ["Si", 0.8764, 0.1264, 0.2129], ["Ge", 0.6236, 0.8736, 0.2129], ["Si", 0.8764, 0.6264, 0.2129], ["Si", 0.9986, 0.2486, 0.1696], ["Ge", 0.2514, 0.0014, 0.1696], ["Si", 0.9986, 0.7486, 0.1696], ["Ge", 0.2514, 0.5014, 0.1696], ["Si", 0.4986, 0.2486, 0.1696], ["Ge", 0.7514, 0.0014, 0.1696], ["Si", 0.4986, 0.7486, 0.1696], ["Ge", 0.7514, 0.5014, 0.1696], ["Si", 0.1236, 0.1264, 0.1272], ["Si", 0.3764, 0.3736, 0.1272], ["Si", 0.1236, 0.6264, 0.1272], ["Si", 0.3764, 0.8736, 0.1272], ["Si", 0.6236, 0.1264, 0.1272], ["Si", 0.8764, 0.3736, 0.1272], ["Si", 0.6236, 0.6264, 0.1272], ["Si", 0.8764, 0.8736, 0.1272], ["Si", 0.9957, 0.009, 0.0818], ["Si", 0.2453, 0.2562, 0.0852], ["Si", 0.9997, 0.5007, 0.0861], ["Si", 0.2448, 0.7565, 0.0868], ["Si", 0.4996, 0.9998, 0.0857], ["Si", 0.7508, 0.2503, 0.0823], ["Si", 0.4946, 0.5053, 0.0843], ["Si", 0.7511, 0.7496, 0.0847], ["Ge", 0.1004, 0.3616, 0.0412], ["Si", 0.3784, 0.1333, 0.0462], ["Ge", 0.1252, 0.8807, 0.0412], ["Si", 0.3603, 0.63, 0.045], ["Ge", 0.6184, 0.3807, 0.0403], ["Si", 0.8785, 0.136, 0.0341], ["Ge", 0.6159, 0.8643, 0.0416], ["Si", 0.8821, 0.6309, 0.0435], ["Si", 0.9432, 0.2657, 0.9745], ["Ge", 0.2736, 0.0003, 0.999], ["Si", 0.0176, 0.7403, 0.9992], ["Ge", 0.2166, 0.5199, 0.0017], ["Si", 0.5093, 0.2331, 0.9997], ["Ge", 0.7172, 0.0109, 0.9952], ["Si", 0.4624, 0.7629, 0.0006], ["Ge", 0.761, 0.5026, 0.9979], ["O", 0.3377, 0.8016, 0.9031], ["Ta", 0.3982, 0.8339, 0.6375], ["N", 0.5466, 0.4481, 0.6117], ["O", 0.3127, 0.2756, 0.8859], ["Sc", 0.7802, 0.8199, 0.8497], ["O", 0.4821, 0.9082, 0.6807], ["N", 0.5105, 0.2276, 0.7503], ["Sc", 0.9065, 0.8713, 0.5143], ["O", 0.5859, 0.8229, 0.866], ["O", 0.3377, 0.1658, 0.6218], ["O", 0.3183, 0.4793, 0.5311], ["O", 0.4539, 0.5566, 0.8806], ["Sc", 0.9561, 0.6022, 0.5837], ["N", 0.2703, 0.9385, 0.8239], ["O", 0.0872, 0.2175, 0.6067], ["Sc", 0.2588, 0.5388, 0.674], ["Sc", 0.4262, 0.322, 0.6457], ["Ta", 0.7001, 0.1768, 0.5198], ["Ta", 0.2262, 0.7604, 0.8373], ["O", 0.3081, 0.0951, 0.7072], ["N", 0.4887, 0.8881, 0.5901], ["Sc", 0.4065, 0.075, 0.5737], ["Sc", 0.7181, 0.6019, 0.7561], ["N", 0.737, 0.9353, 0.6353], ["O", 0.8098, 0.7944, 0.4676], ["O", 0.6639, 0.0245, 0.7159], ["Sc", 0.4632, 0.9538, 0.8269], ["O", 0.6391, 0.6308, 0.4378], ["Sc", 0.657, 0.3227, 0.7159], ["Sc", 0.1762, 0.0942, 0.6502], ["O", 0.3966, 0.6577, 0.6446], ["Sc", 0.6588, 0.4681, 0.5614], ["N", 0.2365, 0.8936, 0.6329], ["Sc", 0.9565, 0.2823, 0.6489], ["O", 0.4372, 0.9585, 0.7605], ["O", 0.3861, 0.0298, 0.472], ["O", 0.1343, 0.1169, 0.8635], ["Ta", 0.7667, 0.0929, 0.9055], ["N", 0.5288, 0.5326, 0.7805], ["O", 0.2429, 0.7199, 0.4683], ["N", 0.2893, 0.4834, 0.9527], ["Sc", 0.9298, 0.579, 0.6829], ["Sc", 0.1742, 0.8578, 0.5685], ["Ta", 0.4855, 0.0845, 0.7194], ["Sc", 0.615, 0.1974, 0.8068], ["Sc", 0.0211, 0.0228, 0.8291], ["Sc", 0.5927, 0.5539, 0.6646], ["O", 0.2733, 0.7012, 0.5649], ["O", 0.8149, 0.0525, 0.524], ["O", 0.0418, 0.378, 0.746], ["O", 0.3962, 0.8915, 0.984], ["Sc", 0.905, 0.2603, 0.7506], ["O", 0.9994, 0.9616, 0.5682], ["Sc", 0.1872, 0.2588, 0.7336], ["Sc", 0.2434, 0.9785, 0.7605], ["N", 0.19, 0.6301, 0.8808], ["Sc", 0.7257, 0.1122, 0.6558], ["N", 0.3155, 0.2801, 0.4608], ["N", 0.6927, 0.9708, 0.9383], ["N", 0.1082, 0.625, 0.6952], ["O", 0.905, 0.8763, 0.804], ["O", 0.1469, 0.1288, 0.4369], ["O", 0.8473, 0.1743, 0.6141], ["O", 0.1649, 0.1305, 0.7797], ["O", 0.5973, 0.6966, 0.7186], ["Sc", 0.9558, 0.1456, 0.5629], ["Sc", 0.2508, 0.2952, 0.9422], ["O", 0.0731, 0.2482, 0.5254], ["N", 0.2739, 0.3668, 0.7838], ["O", 0.4332, 0.0149, 0.8918], ["O", 0.8721, 0.7058, 0.8791], ["N", 0.9486, 0.7315, 0.6363], ["Sc", 0.0243, 0.7218, 0.9061], ["O", 0.0446, 0.7386, 0.5383], ["Sc", 0.3954, 0.5673, 0.5852], ["O", 0.4044, 0.7403, 0.8146], ["O", 0.0148, 0.9732, 0.4741], ["O", 0.8246, 0.8408, 0.726], ["Sc", 0.5475, 0.645, 0.8373], ["O", 0.6574, 0.7097, 0.6388], ["Sc", 0.6777, 0.8472, 0.6892], ["O", 0.9043, 0.6095, 0.7477], ["O", 0.6204, 0.1437, 0.9877], ["O", 0.5774, 0.3437, 0.5202], ["Sc", 0.5108, 0.8669, 0.9201], ["Sc", 0.2354, 0.9855, 0.8923], ["Sc", 0.446, 0.6976, 0.7546], ["O", 0.4383, 0.2566, 0.9562], ["O", 0.8153, 0.2866, 0.5413], ["O", 0.5075, 0.4211, 0.6965], ["O", 0.5762, 0.6427, 0.5601], ["O", 0.445, 0.1615, 0.8296], ["O", 0.2558, 0.0046, 0.5455], ["Sc", 0.9818, 0.7718, 0.7606], ["Sc", 0.174, 0.6213, 0.5156], ["O", 0.2404, 0.0665, 0.9505], ["Ta", 0.6412, 0.7856, 0.5869], ["O", 0.6533, 0.1934, 0.8756], ["O", 0.2907, 0.3628, 0.6948], ["O", 0.4668, 0.4853, 0.4626], ["O", 0.8617, 0.0104, 0.8677], ["Sc", 0.1887, 0.338, 0.5722], ["N", 0.7993, 0.8076, 0.5647], ["O", 0.1157, 0.6408, 0.9801], ["O", 0.0473, 0.522, 0.4726], ["O", 0.8162, 0.2398, 0.6941], ["O", 0.8743, 0.3952, 0.9796], ["O", 0.738, 0.4951, 0.6987], ["O", 0.3362, 0.2367, 0.5403], ["O", 0.8647, 0.1895, 0.9386], ["O", 0.0741, 0.1978, 0.6884], ["O", 0.7401, 0.3076, 0.7722], ["O", 0.5742, 0.1161, 0.5516], ["Sc", 0.7882, 0.9803, 0.7665], ["O", 0.8334, 0.5216, 0.5498], ["O", 0.9652, 0.803, 0.9585], ["O", 0.493, 0.7026, 0.9557], ["O", 0.2878, 0.4415, 0.6158], ["O", 0.9117, 0.1071, 0.7816], ["O", 0.7031, 0.7015, 0.8076], ["O", 0.0789, 0.486, 0.555], ["O", 0.9507, 0.463, 0.6353], ["Sc", 0.2375, 0.1272, 0.4987], ["Ta", 0.4074, 0.4298, 0.752], ["Sc", 0.2631, 0.2197, 0.8277], ["N", 0.877, 0.3729, 0.4501], ["O", 0.1122, 0.884, 0.7304], ["Sc", 0.4707, 0.1907, 0.8947], ["Sc", 0.9508, 0.4034, 0.5148], ["Ta", 0.4101, 0.3641, 0.5009], ["O", 0.077, 0.277, 0.9558], ["Ta", 0.8948, 0.8875, 0.615], ["O", 0.6951, 0.1954, 0.461], ["O", 0.0987, 0.8618, 0.8722], ["O", 0.0137, 0.9719, 0.6498], ["N", 0.3253, 0.5777, 0.7337], ["Sc", 0.1401, 0.5385, 0.7582], ["N", 0.1351, 0.6982, 0.7931], ["Sc", 0.0978, 0.8139, 0.6733], ["O", 0.5592, 0.1885, 0.6688], ["O", 0.648, 0.0204, 0.8051], ["Ta", 0.3325, 0.6167, 0.9143]]}, "structure_after_r2scan": {"lattice_angstrom": [[10.99, 0.0, 0.0], [0.0, 10.99, 0.0], [0.0, 0.0, 32.401]], "sites_fractional": [["Si", 0.0319, 0.0161, 0.4287], ["Si", 0.2392, 0.2278, 0.4174], ["Si", 0.9747, 0.4691, 0.4309], ["Si", 0.2832, 0.7718, 0.4265], ["Si", 0.4125, 0.9575, 0.4296], ["Si", 0.7751, 0.2656, 0.427], ["Si", 0.5286, 0.5298, 0.4231], ["Si", 0.7372, 0.7296, 0.4286], ["Ge", 0.1192, 0.3765, 0.3823], ["Si", 0.376, 0.1137, 0.3778], ["Ge", 0.1257, 0.8657, 0.385], ["Si", 0.3828, 0.6329, 0.3822], ["Ge", 0.6278, 0.3712, 0.3844], ["Si", 0.8833, 0.1236, 0.3857], ["Ge", 0.6122, 0.8806, 0.3904], ["Si", 0.8778, 0.6208, 0.3848], ["Si", 0.9979, 0.2473, 0.3398], ["Ge", 0.2443, 0.9936, 0.3377], ["Si", 0.9976, 0.7459, 0.3411], ["Ge", 0.2531, 0.5038, 0.3408], ["Si", 0.5013, 0.2482, 0.3402], ["Ge", 0.7487, 1.0, 0.3434], ["Si", 0.5038, 0.7555, 0.3401], ["Ge", 0.7519, 0.4999, 0.3401], ["Si", 0.1236, 0.1264, 0.2968], ["Si", 0.3764, 0.3736, 0.2968], ["Si", 0.1236, 0.6264, 0.2968], ["Si", 0.3764, 0.8736, 0.2968], ["Si", 0.6236, 0.1264, 0.2968], ["Si", 0.8764, 0.3736, 0.2968], ["Si", 0.6236, 0.6264, 0.2968], ["Si", 0.8764, 0.8736, 0.2968], ["Si", 0.9986, 0.0014, 0.2553], ["Si", 0.2514, 0.2486, 0.2553], ["Si", 0.9986, 0.5014, 0.2553], ["Si", 0.2514, 0.7486, 0.2553], ["Si", 0.4986, 0.0014, 0.2553], ["Si", 0.7514, 0.2486, 0.2553], ["Si", 0.4986, 0.5014, 0.2553], ["Si", 0.7514, 0.7486, 0.2553], ["Ge", 0.1236, 0.3736, 0.2129], ["Si", 0.3764, 0.1264, 0.2129], ["Ge", 0.1236, 0.8736, 0.2129], ["Si", 0.3764, 0.6264, 0.2129], ["Ge", 0.6236, 0.3736, 0.2129], ["Si", 0.8764, 0.1264, 0.2129], ["Ge", 0.6236, 0.8736, 0.2129], ["Si", 0.8764, 0.6264, 0.2129], ["Si", 0.9986, 0.2486, 0.1696], ["Ge", 0.2514, 0.0014, 0.1696], ["Si", 0.9986, 0.7486, 0.1696], ["Ge", 0.2514, 0.5014, 0.1696], ["Si", 0.4986, 0.2486, 0.1696], ["Ge", 0.7514, 0.0014, 0.1696], ["Si", 0.4986, 0.7486, 0.1696], ["Ge", 0.7514, 0.5014, 0.1696], ["Si", 0.1236, 0.1264, 0.1272], ["Si", 0.3764, 0.3736, 0.1272], ["Si", 0.1236, 0.6264, 0.1272], ["Si", 0.3764, 0.8736, 0.1272], ["Si", 0.6236, 0.1264, 0.1272], ["Si", 0.8764, 0.3736, 0.1272], ["Si", 0.6236, 0.6264, 0.1272], ["Si", 0.8764, 0.8736, 0.1272], ["Si", 0.9981, 0.0058, 0.0822], ["Si", 0.2476, 0.2535, 0.0859], ["Si", 0.0045, 0.496, 0.0866], ["Si", 0.2461, 0.7541, 0.087], ["Si", 0.5013, 0.9969, 0.0859], ["Si", 0.7532, 0.2467, 0.0819], ["Si", 0.4942, 0.5058, 0.0853], ["Si", 0.7513, 0.7487, 0.0854], ["Ge", 0.1034, 0.3542, 0.0416], ["Si", 0.3748, 0.1264, 0.0465], ["Ge", 0.1254, 0.8758, 0.041], ["Si", 0.3589, 0.6247, 0.0454], ["Ge", 0.6059, 0.3721, 0.0406], ["Si", 0.8797, 0.1269, 0.0343], ["Ge", 0.6162, 0.8594, 0.042], ["Si", 0.8887, 0.633, 0.0453], ["Si", 0.9461, 0.2505, 0.9757], ["Ge", 0.275, 0.9916, 0.999], ["Si", 0.0239, 0.7328, 0.9986], ["Ge", 0.2214, 0.5077, 0.0026], ["Si", 0.5074, 0.2177, 0.9996], ["Ge", 0.72, 0.0018, 0.996], ["Si", 0.4635, 0.7568, 0.0025], ["Ge", 0.7832, 0.4711, 0.0134], ["O", 0.3428, 0.7805, 0.9057], ["Ta", 0.3936, 0.8126, 0.6352], ["N", 0.5443, 0.43, 0.611], ["O", 0.3132, 0.2499, 0.8851], ["Sc", 0.7848, 0.7938, 0.8497], ["O", 0.4728, 0.8883, 0.6793], ["N", 0.5118, 0.2095, 0.7493], ["Sc", 0.9038, 0.8572, 0.5143], ["O", 0.593, 0.801, 0.8665], ["O", 0.3344, 0.144, 0.6205], ["O", 0.3137, 0.4635, 0.531], ["O", 0.4659, 0.538, 0.8836], ["Sc", 0.9533, 0.5885, 0.5819], ["N", 0.2741, 0.9174, 0.8243], ["O", 0.0847, 0.1985, 0.6058], ["Sc", 0.2582, 0.5139, 0.6727], ["Sc", 0.4248, 0.2999, 0.6446], ["Ta", 0.6972, 0.1609, 0.5188], ["Ta", 0.2317, 0.7386, 0.8369], ["O", 0.3047, 0.075, 0.7075], ["N", 0.485, 0.8704, 0.5887], ["Sc", 0.4033, 0.0568, 0.5715], ["Sc", 0.7365, 0.6147, 0.7512], ["N", 0.7349, 0.9131, 0.6363], ["O", 0.8049, 0.7841, 0.4678], ["O", 0.6631, 0.0018, 0.7153], ["Sc", 0.4663, 0.9303, 0.8256], ["O", 0.6344, 0.6247, 0.4388], ["Sc", 0.6623, 0.3123, 0.7168], ["Sc", 0.1733, 0.0751, 0.6483], ["O", 0.3904, 0.6363, 0.6442], ["Sc", 0.6553, 0.4499, 0.5603], ["N", 0.2338, 0.8758, 0.6313], ["Sc", 0.9534, 0.2607, 0.6474], ["O", 0.4385, 0.944, 0.7602], ["O", 0.3812, 0.0205, 0.473], ["O", 0.1316, 0.0924, 0.863], ["Ta", 0.7734, 0.0793, 0.9049], ["N", 0.516, 0.5063, 0.7816], ["O", 0.2407, 0.7137, 0.4699], ["N", 0.2941, 0.4662, 0.9544], ["Sc", 0.9313, 0.5594, 0.6802], ["Sc", 0.171, 0.8422, 0.5667], ["Ta", 0.483, 0.0675, 0.7178], ["Sc", 0.6188, 0.174, 0.805], ["Sc", 0.0201, 0.003, 0.8264], ["Sc", 0.5865, 0.5382, 0.6655], ["O", 0.2707, 0.6845, 0.5653], ["O", 0.8116, 0.0353, 0.5232], ["O", 0.0419, 0.3519, 0.7454], ["O", 0.396, 0.8828, 0.9855], ["Sc", 0.908, 0.2311, 0.7475], ["O", 0.9964, 0.9439, 0.5679], ["Sc", 0.1861, 0.2318, 0.7325], ["Sc", 0.2451, 0.9543, 0.7594], ["N", 0.2005, 0.608, 0.8804], ["Sc", 0.7207, 0.092, 0.6546], ["N", 0.3064, 0.2713, 0.4612], ["N", 0.6895, 0.9674, 0.9394], ["N", 0.1092, 0.605, 0.6933], ["O", 0.9079, 0.852, 0.8033], ["O", 0.1415, 0.1217, 0.4359], ["O", 0.8459, 0.1487, 0.6131], ["O", 0.1599, 0.1016, 0.7796], ["O", 0.5813, 0.675, 0.7164], ["Sc", 0.9526, 0.1259, 0.5616], ["Sc", 0.2546, 0.2764, 0.9411], ["O", 0.0704, 0.2316, 0.5248], ["N", 0.2744, 0.3327, 0.7832], ["O", 0.4346, 0.9925, 0.8914], ["O", 0.8793, 0.6842, 0.8806], ["N", 0.9444, 0.7123, 0.6363], ["Sc", 0.0325, 0.7002, 0.9066], ["O", 0.0414, 0.7209, 0.5386], ["Sc", 0.3938, 0.5487, 0.5846], ["O", 0.4094, 0.7207, 0.8153], ["O", 0.0146, 0.9659, 0.4748], ["O", 0.7969, 0.7905, 0.7303], ["Sc", 0.5509, 0.6169, 0.8362], ["O", 0.6432, 0.6936, 0.6368], ["Sc", 0.6595, 0.8262, 0.688], ["O", 0.9223, 0.5863, 0.7478], ["O", 0.6295, 0.1399, 0.9949], ["O", 0.5735, 0.3262, 0.5197], ["Sc", 0.5176, 0.849, 0.9195], ["Sc", 0.2362, 0.9646, 0.8915], ["Sc", 0.437, 0.6626, 0.755], ["O", 0.4434, 0.2351, 0.955], ["O", 0.8129, 0.2685, 0.5409], ["O", 0.5083, 0.3988, 0.6952], ["O", 0.5716, 0.6248, 0.5587], ["O", 0.4489, 0.1377, 0.8291], ["O", 0.2483, 0.9916, 0.5445], ["Sc", 0.9933, 0.7499, 0.7609], ["Sc", 0.1722, 0.6053, 0.5151], ["O", 0.2407, 0.0539, 0.9502], ["Ta", 0.6361, 0.7683, 0.5848], ["O", 0.6584, 0.1736, 0.8743], ["O", 0.2909, 0.3335, 0.6934], ["O", 0.464, 0.4748, 0.4636], ["O", 0.8643, 0.9873, 0.8683], ["Sc", 0.1864, 0.3211, 0.5715], ["N", 0.7985, 0.7893, 0.5647], ["O", 0.1177, 0.628, 0.9808], ["O", 0.0436, 0.5119, 0.4732], ["O", 0.8115, 0.223, 0.6921], ["O", 0.8785, 0.3853, 0.9812], ["O", 0.739, 0.4873, 0.6991], ["O", 0.3324, 0.2223, 0.5399], ["O", 0.8666, 0.1814, 0.9384], ["O", 0.0661, 0.1734, 0.6881], ["O", 0.7444, 0.2798, 0.7714], ["O", 0.5733, 0.1001, 0.5515], ["Sc", 0.7833, 0.9515, 0.7657], ["O", 0.8307, 0.5036, 0.5491], ["O", 0.9709, 0.7924, 0.9576], ["O", 0.5005, 0.6924, 0.959], ["O", 0.2876, 0.419, 0.6147], ["O", 0.9075, 0.0788, 0.7796], ["O", 0.7088, 0.6711, 0.8089], ["O", 0.0757, 0.4691, 0.5546], ["O", 0.9496, 0.4415, 0.6344], ["Sc", 0.2269, 0.1166, 0.4988], ["Ta", 0.4054, 0.398, 0.7514], ["Sc", 0.2642, 0.1914, 0.8266], ["N", 0.8737, 0.3648, 0.4495], ["O", 0.1096, 0.8635, 0.7289], ["Sc", 0.474, 0.1673, 0.8924], ["Sc", 0.9476, 0.3885, 0.5148], ["Ta", 0.4059, 0.3496, 0.5006], ["O", 0.0803, 0.2654, 0.9579], ["Ta", 0.8904, 0.8679, 0.6146], ["O", 0.6944, 0.1836, 0.4601], ["O", 0.1056, 0.8364, 0.8724], ["O", 0.0107, 0.9506, 0.6496], ["N", 0.318, 0.5449, 0.7327], ["Sc", 0.1321, 0.5162, 0.7555], ["N", 0.1429, 0.6782, 0.7925], ["Sc", 0.0973, 0.7939, 0.6713], ["O", 0.5522, 0.1618, 0.6672], ["O", 0.6514, 0.995, 0.805], ["Ta", 0.3403, 0.5987, 0.9151]]}, "definitions": "The barrier for holes is the channel's valence edge less the insulator's, and that for electrons is the insulator's conduction edge less the channel's. By our own rule, the glass's valence edge passes over one filled level for every 20 anions, which in oxides usually puts it 0.2 to 0.7 eV under the highest, and with nitrogen can put it further. Its conduction edge passes over up to as many empty levels that are spread over fewer than ten atoms.", "run_times": ["r²SCAN and HSE06 on the channel's crystal in our DFT code (8 atoms): 120 s on 16 vCPUs (Intel Xeon).", "melt, quench and vibrations of the glass with PET-MAD, 6 runs (102 atoms): 1,749 to 1,848 s each on 4 vCPUs (AMD EPYC).", "r²SCAN relaxation of the glass in our DFT code, 6 runs (102 atoms): 150 to 607 s each on 16 vCPUs (AMD EPYC).", "levels of the glass in our DFT code, once with HSE06 and twice with dielectric-dependent PBE0, 6 runs (102 atoms): 208 to 422 s each on 16 vCPUs (AMD EPYC, Intel Xeon).", "melt and quench of the insulator on the channel with PET-MAD, 10 runs (230 atoms): 471 to 2,065 s each on 16 vCPUs (AMD EPYC, Intel Xeon).", "r²SCAN relaxation of the stack in our DFT code, 10 runs (230 atoms): 174 to 432 s each on 16 vCPUs (AMD EPYC, Intel Xeon)."]}